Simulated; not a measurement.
{"formula": "C15H16N2O2", "space_group": "P-1", "property": "effective masses", "method": {"name": "r²SCAN+rVV10 without spin–orbit coupling or phonons, as the bare bands' conductivity masses, averaged over each edge's carriers at 300 K", "program": "The DFT code and BoltzTraP2 26.3.1"}, "notes": ["A carrier's mass is the harmonic mean over directions.", "The distance to the next band is the least at one k-point, among the states within 0.1 eV of the edge.", "A density-of-states mass gives the effective density of states at 300 K, and can lie under the conductivity mass where a band isn't parabolic.", "Values are capped at 50 mₑ. A heavier mass is only rough, and the interpolation's noise can make it far too light.", "Coordinates of k are in the reciprocal axes of the conventional cell.", "The remaining notes are on the crystal's structure and ground state.", "In a crystal of molecules, the gap in r²SCAN+rVV10 was typically 35 to 45% narrower than by G₀W₀ in our tests."], "values": {"electron_mass_mₑ": "over 50", "electron_masses_by_direction_mₑ": {"at 9° from a": 36, "at 11° from c": 45, "at 2° from the normal to the ac plane": "over 50"}, "electron_density_of_states_mass_mₑ": 15, "effective_density_of_conduction_states_at_300_K_per_cm3": 1.4e+21, "conduction_bottom_at": "zone-boundary point k = (0.5, 0, −0.5)", "distance_to_the_next_conduction_band_eV": 0.43, "hole_mass_mₑ": 20, "hole_masses_by_direction_mₑ": {"at 10° from [1−10]": 10, "at 16° from [11−1]": 29, "at 15° from c": "over 50"}, "hole_density_of_states_mass_mₑ": 12, "effective_density_of_valence_states_at_300_K_per_cm3": 1e+21, "valence_top_at": "zone-boundary point k = (0.5, 0, −0.5)", "distance_to_the_next_valence_band_eV": 0.06}, "structure": {"cell": {"a": 8.503, "b": 8.923, "c": 9.106, "alpha": 75.14, "beta": 87.86, "gamma": 72.88}, "sites": [["C", "2i", -0.0002, 0.3842, 0.2702], ["C", "2i", 0.0116, 0.2534, 0.0714], ["C", "2i", 0.0678, 0.7004, 0.8017], ["C", "2i", 0.1458, 0.2103, 0.6604], ["C", "2i", 0.1548, 0.2879, 0.0249], ["C", "2i", 0.1657, 0.0648, 0.7705], ["C", "2i", 0.2215, 0.3742, 0.1032], ["C", "2i", 0.2814, 0.8731, 0.4576], ["C", "2i", 0.2817, 0.2637, 0.613], ["C", "2i", 0.3216, 0.9741, 0.8349], ["C", "2i", 0.3616, 0.6693, 0.2941], ["C", "2i", 0.3971, 0.7211, 0.5517], ["C", "2i", 0.4164, 0.7689, 0.3813], ["C", "2i", 0.4392, 0.1726, 0.6744], ["C", "2i", 0.4573, 0.0283, 0.7867], ["H", "2i", 0.0421, 0.808, 0.9925], ["H", "2i", 0.0551, 0.5716, 0.6341], ["H", "2i", 0.023, 0.2808, 0.6139], ["H", "2i", 0.0587, 0.0241, 0.8054], ["H", "2i", 0.1797, 0.7287, 0.7623], ["H", "2i", 0.1564, 0.8742, 0.4372], ["H", "2i", 0.1849, 0.4965, 0.2732], ["H", "2i", 0.2176, 0.2543, 0.9273], ["H", "2i", 0.268, 0.377, 0.5272], ["H", "2i", 0.2971, 0.9872, 0.4649], ["H", "2i", 0.3385, 0.8619, 0.9231], ["H", "2i", 0.3535, 0.6163, 0.5947], ["H", "2i", 0.391, 0.4945, 0.1115], ["H", "2i", 0.417, 0.383, 0.9717], ["H", "2i", 0.4209, 0.042, 0.1635], ["H", "2i", 0.49, 0.733, 0.6225], ["O", "2i", 0.2436, 0.6144, 0.346], ["O", "2i", 0.4354, 0.6454, 0.1759], ["N", "2i", 0.1399, 0.4205, 0.2226], ["N", "2i", 0.3597, 0.4122, 0.0651]], "relaxed_in": "r²SCAN+rVV10", "starting_structure": "a measured one from the Crystallography Open Database"}, "ground_state": {"method": "r²SCAN+rVV10", "program": "dft", "energy_above_hull_meV_per_atom": 168, "magnetic_order": "none"}, "notes_on_the_results": {"notes": ["Electrons, whose edge lies at the zone-boundary point k = (0.5, 0, −0.5): 35.6 mₑ at 9° from a, 44.9 at 11° from c and 210 at 2° from the normal to the ac plane, with a harmonic mean of 54. Their density-of-states mass, with all bands and valleys, is 14.8 mₑ. At the edge's own wavevector, the next band lies 0.51 eV higher. Among the states within 0.1 eV of the edge, that vertical distance falls to about 0.43 eV.", "Holes, whose edge lies at the zone-boundary point k = (0.5, 0, −0.5): 10.5 mₑ at 10° from [1−10], 28.7 at 16° from [11−1] and 54 at 15° from c, with a harmonic mean of 20.1. Their density-of-states mass, with all bands and valleys, is 11.9 mₑ. At the edge's own wavevector, the next band lies 0.20 eV lower. Among the states within 0.1 eV of the edge, that vertical distance falls to about 0.06 eV."], "on_the_method": {"known_error": "We have no test on crystals of molecules or on bands as narrow as its electrons' and holes', whose masses depend strongly on the functional, and whose real carriers often hop as small polarons."}}, "run_times": {"this_property": ["r²SCAN+rVV10 single point with band energies, 5 runs (70 atoms, 18 k-points): from 7 s (bands at 2 k-points) to 84 s (bands at 320 k-points) on 16 vCPUs, summing to 3.2 min.", "BoltzTraP2, band interpolation and Boltzmann transport (70 atoms, 8 bands, 201 irreducible k-points): 4 s on 4 vCPUs (AMD EPYC).", "Together these used 52 vCPU-minutes."]}}